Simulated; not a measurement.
{"property": "XPS core-level shifts at a defect", "host": "bixbyite In₂O₃", "formula": "In2O3", "space_group": "Ia-3", "defect": "Ge on a site of In", "symbol": "Ge_In(+1)", "charge": 1, "series": ["Core-level shifts of the host's atoms around a guest on a site of In in bixbyite In₂O₃"], "method": "Every value is calculated by DFT, and not measured, in the plane-wave PAW program VASP 6.6.1. The cell has 160 sites, on a lattice from r²SCAN in our DFT code, with one mean-value k-point, a cutoff of 410 eV, a finer grid for the density than usual and the PAW files Ge_d_GW, In_d and O. The start is the lowest state of this charge in an earlier search of many sites, shapes and spins, in r²SCAN and HSE06. Its relaxation is in the meta-GGA r²SCAN, as a closed shell. That state's bonds, charges and core levels are used to choose at most three atoms, within 5.5 Å of the defect. On that structure, r²SCAN, the screened hybrid HSE06 and the GGA PBEsol give each one's binding energy as the difference of two total energies (ΔSCF), without and with a whole core hole. Its electron leaves the cell, the valence electrons relax, and the atoms and the other core electrons are held. The hole has no spin, and there is no spin–orbit coupling. Such an energy holds a constant of the PAW file, so only its shift is given, from a reference in the same supercell. Our own code aligns each cell with the perfect one by its far atoms' core levels, and takes out the potential of a charged defect's images, as Kumagai and Oba's point charges (Phys. Rev. B 89, 195205) in the crystal's calculated static permittivity. Bader charges are from critic2, with the smooth valence density summed in the whole density's basins, so they can differ from all-electron ones. The warm-ups start from neutral atoms' density, which in a charged cell draws a harmless warning from VASP's mixer (BRMIX).", "definitions": "A positive shift is to a higher binding energy. It's that between two peaks of one sample, with one Fermi level, in the limit of few defects. A defect that moves the Fermi level also moves all the peaks together, which isn't counted. A charged defect's own potential is counted, with no screening by free carriers or by a nearby defect of the other sign. The initial-state part is from the Kohn–Sham core level in the ground state, and the screening part is the rest, which is negative where the electrons screen the hole better than at the reference. The final state is the one that an SCF with a closed shell reached, and there are no satellites, widths or intensities. Few atoms lie beside a dilute defect, so a shift doesn't show that its peak could be seen. A small v is a vacancy.", "lab_check": "This method missed its lab check, whose mark was a mean miss of 25%. On 36 shifts of a host's atom with one or two known bonds changed, r²SCAN's mean miss was 0.63 eV, or 56% of the measured shifts' mean size (59% in HSE06 and 52% in PBEsol). Of the 34 that were measured at 0.3 eV or more, it gave 33 the right sign and 1 almost no shift, but it gave the smaller shift of Si–H in silicon the wrong sign. All are lines of O, C, Si, Ge or As, so no metal's line was checked, and none was measured at a lone defect in a bulk crystal. They are of the same bond at a surface, at an interface or in a film, where its strain, screening and charge differ. Our shift was too large in 13 of the 14 where our defect was charged (mostly O–H), and too small in 15 of the 22 where it was neutral. On 6 shifts between two forms of a guest, mostly in heavily doped or implanted samples, r²SCAN's mean miss was 2.55 eV (89%), with every sign right. Most of that miss is from two shifts in SiO₂ between forms of opposite charge, which it made about 2.5 times too large.", "known_error": "In our tests in r²SCAN, a cell about twice as large moved 35 shifts at 16 charged defects by a mean 0.02 eV (1.5% of their mean size) and at most 0.08, and 12 shifts at 6 neutral ones by a mean 0.04 eV (6%) and at most 0.15, at a deep defect in silicon. A cutoff of 600 eV with harder PAW files for the light elements moved 20 shifts by a mean 0.01 eV (0.7%). Like atoms' core levels in the perfect cells differ by up to 0.04 eV, and mostly by under 0.01, so a shift of under 0.1 eV means little. Searching 61 defects again, with three times the random moves, found a lower state at 7 of their 183 stable charges (4%).", "notes": ["Ge's own line isn't given, as this defect is the reference for Ge's other forms in this crystal."], "lines": [{"line": "O 1s", "atom": "O2", "which": "the O whose bonds the defect changes most, or one of several such, which is on or near a site of its own, 2.0 Å from the nearest part of the defect", "neighbours_in_r²SCAN": "1 Ge at 1.95 Å and 3 In at 2.20 to 2.29 Å", "Bader_charge_in_r²SCAN_e": -1.29, "against": "the line of O in the perfect crystal", "shift_eV": {"r²SCAN": 0.58, "HSE06": 0.59, "PBEsol": 0.55}, "agreement_between_methods": "The three methods agree on the sign. They span 0.04 eV, or 7% of their mean size.", "parts_in_r²SCAN_eV": {"initial_state": 0.58, "screening": 0.0}, "alignment_and_images_included_in_r²SCAN_eV": 0.21, "reference_sites_in_r²SCAN": [{"neighbours": "4 In at 2.13 to 2.23 Å", "Bader_charge_e": -1.29}]}, {"line": "In 3d", "atom": "In9", "which": "of the In at and around the defect, the one with the largest initial-state shift, which is on or near a site of its own, 3.3 Å from the nearest part of the defect", "neighbours_in_r²SCAN": "6 O at 2.11 to 2.29 Å", "Bader_charge_in_r²SCAN_e": 1.93, "against": "the line of In on the same kind of site in the perfect crystal", "shift_eV": {"r²SCAN": 0.44, "HSE06": 0.45, "PBEsol": 0.41}, "shift_from_the_mean_line_of_all_its_sites_eV": {"r²SCAN": 0.45, "HSE06": 0.46, "PBEsol": 0.42}, "agreement_between_methods": "The three methods agree on the sign. They span 0.04 eV, or 9% of their mean size.", "parts_in_r²SCAN_eV": {"initial_state": 0.44, "screening": 0.0}, "alignment_and_images_included_in_r²SCAN_eV": 0.2, "reference_sites_in_r²SCAN": [{"share": 0.25, "neighbours": "6 O at 2.18 Å", "Bader_charge_e": 1.94, "shift_from_the_mean_eV": -0.04}, {"is_this_atom's": true, "share": 0.75, "neighbours": "6 O at 2.13 to 2.23 Å", "Bader_charge_e": 1.94, "shift_from_the_mean_eV": 0.01}]}], "structure_in_r²SCAN": {"shape": "One Ge lies on a 6-fold site of In, with 6 O at 1.95 Å. The site of In that holds Ge is of kind 1 of 2, which has 6 O at 2.18 Å in the perfect crystal.", "largest_force_eV_per_Å": 0.03, "triplet_above_the_closed_shell_at_this_structure_and_k_point_eV": 2.28, "nearest_and_most_shifted_atoms": {"columns": "atom, x, y and z (Å from the defect's middle), Bader charge (e), and initial-state shift (eV; In 3d and O 1s) from its own site in the perfect crystal, or for one of the defect's own atoms from its reference", "rows": ["Ge1 0.000 0.000 0.000 +2.45 –", "O2 1.252 -0.790 -1.276 -1.29 +0.58", "O3 1.275 1.252 0.791 -1.29 +0.58", "O4 -1.276 -1.251 -0.791 -1.29 +0.58", "O5 -1.252 0.790 1.276 -1.29 +0.58", "O6 0.790 -1.276 1.252 -1.29 +0.58", "O7 -0.791 1.276 -1.252 -1.29 +0.58", "In8 2.510 -2.156 0.026 +1.93 +0.44", "In9 0.025 -2.510 -2.156 +1.93 +0.44", "In10 -2.510 2.156 -0.026 +1.93 +0.44", "In11 -0.026 2.510 2.156 +1.93 +0.44", "In12 -2.156 -0.025 -2.510 +1.93 +0.44", "In13 2.156 0.026 2.510 +1.93 +0.44", "In14 -2.872 -0.030 2.520 +1.94 +0.36", "In15 2.873 0.030 -2.520 +1.94 +0.36", "In16 2.520 2.873 -0.030 +1.94 +0.36", "O17 1.425 -3.678 -0.962 -1.28 +0.44", "O18 -1.425 3.678 0.962 -1.28 +0.44"]}, "primitive_cell_Å": ["5.0785 5.0785 5.0785", "5.0785 -5.0785 -5.0785", "-5.0785 5.0785 -5.0785"], "supercell_matrix": [[-1, 1, 0], [-1, -1, -2], [-1, -2, -1]], "nearest_image_Å": 14.4}, "run_times": ["r²SCAN relaxation in VASP, with core levels and a triplet's single point (160 atoms): 873 s on 16 vCPUs (AMD EPYC).", "r²SCAN relaxation of the perfect cell in VASP, with core levels (160 atoms): 517 s on 16 vCPUs (AMD EPYC).", "r²SCAN single point in VASP, and its Bader charges in critic2, 2 runs (160 atoms): 509 to 1,088 s each on 16 vCPUs (AMD EPYC, Intel Xeon).", "r²SCAN single points without a core hole and with each, in VASP, from a semilocal warm-up, 3 runs (160 atoms): 1,554 to 1,769 s each on 16 vCPUs (Intel Xeon).", "HSE06 single point without a core hole, in VASP, from a semilocal warm-up, 2 runs (160 atoms): 2,086 to 2,652 s each on 16 vCPUs (AMD EPYC).", "HSE06 single point with a core hole, in VASP, from a semilocal warm-up, 5 runs (160 atoms): 1,771 to 2,921 s each on 16 vCPUs (AMD EPYC, Intel Xeon).", "PBEsol single points without a core hole and with each, in VASP, from a semilocal warm-up, 3 runs (160 atoms): 456 to 696 s each on 16 vCPUs (AMD EPYC, Intel Xeon).", "PBEsol single point without a core hole, in VASP, from a semilocal warm-up (160 atoms): 293 s on 16 vCPUs (Intel Xeon)."]}